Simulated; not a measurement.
{"formula": "SiSeS", "space_group": "Cmmm", "property": "dielectric response", "method": {"name": "r²SCAN perturbation theory for the field, and r²SCAN+rVV10 finite displacements for the vibrations, at 0 K", "program": "dft", "known_error": "In our tests against measurements, in r²SCAN, electronic permittivities of main-group and closed-shell compounds were typically 4% too high (65 crystals), and static ones under 20 were 4% off (85, mostly measured at room temperature)."}, "notes": ["The indices and the reflectance, at normal incidence, hold well below the gap and above the vibrations, and the polarisability is by Clausius and Mossotti's relation. A single permittivity is a mean over directions, and the single index and the reflectance follow from the mean electronic permittivity. The principal indices are listed lowest first, and the birefringence is their spread.", "Tensors have x along a and y in the plane of a and b, and a Born tensor is that of the atom at its site's listed position, with a row for each direction of the field.", "The listed frequencies are harmonic, at Γ and transverse, with each degenerate set given once. Stability away from Γ wasn't calculated.", "The remaining notes are on the crystal's structure and ground state.", "The gap in r²SCAN+rVV10 is typically 20 to 30% too narrow, by our tests."], "structure": {"cell": {"a": 9.968, "b": 8.499, "c": 3.508}, "sites": [["Si", "4g", 0.139, 0, 0], ["Se", "4h", 0.2869, 0, 0.5], ["S", "4i", 0, 0.1907, 0]], "relaxed_in": "r²SCAN+rVV10", "starting_structure": "a calculated one from the Alexandria database"}, "values": {"static_permittivity": 5.79, "electronic_permittivity": 4.7, "ionic_permittivity": 1.09, "refractive_index": 2.17, "principal_refractive_indices": [1.931, 2.142, 2.407], "birefringence": 0.476, "reflectance_below_the_gap": 0.136, "electronic_polarisability_Å3_per_formula_unit": 9.8, "static_permittivity_tensor": [[5.28, 0, 0], [0, 3.85, 0], [0, 0, 8.25]], "electronic_permittivity_tensor": [[4.59, 0, 0], [0, 3.73, 0], [0, 0, 5.79]], "born_charges_e": [{"site": "Si", "mean": 2.23, "tensor": [[2.47, 0, 0], [0, 1.01, 0], [0, 0, 3.21]]}, {"site": "Se", "mean": -1.23, "tensor": [[-0.89, 0, 0], [0, -0.19, 0], [0, 0, -2.6]]}, {"site": "S", "mean": -1.0, "tensor": [[-1.58, 0, 0], [0, -0.82, 0], [0, 0, -0.61]]}], "infrared_active_frequencies_cm-1": [129, 147, 294, 357, 540, 597], "permittivity_that_each_adds": [0.0, 0.02, 0.0, 0.8, 0.23, 0.04], "other_optical_frequencies_cm-1": [40, 72, 73, 153, 178, 346, 390, 435, 589], "highest_polar_longitudinal_frequency_cm-1": 606}, "ground_state": {"method": "r²SCAN+rVV10", "program": "dft", "energy_above_hull_meV_per_atom": 16, "magnetic_order": "none"}, "notes_on_the_results": {"notes": ["Of the 1.09 that the ions add to the mean permittivity, 0.80 comes from the vibration at 357 cm⁻¹ (kinetic energy 78% Si and 21% Se) and 0.23 from that at 540 cm⁻¹ (74% Si and 22% S). The polar vibrations' mean frequency, weighted by what each adds and taken over inverse squares, is 385 cm⁻¹. That leaves out those under 357 cm⁻¹, which together add only 0.02.", "The lowest optical vibration's kinetic energy is 80% Se and 12% S, and the highest one's 59% Si and 41% S.", "The structure's symmetry forbids piezoelectricity."]}, "run_times": {"this_property": ["r²SCAN+rVV10 finite-difference Γ-point phonons with their ground state (6 atoms, 96 k-points): 18 s on 16 vCPUs (AMD EPYC).", "r²SCAN DFPT permittivity and Born charges with their ground state (6 atoms, 96 k-points, 324-point k-mesh for the density and further k-points of its own for the field's response): 57 s on 4 vCPUs (AMD EPYC).", "Together these used 8.6 vCPU-minutes."]}}